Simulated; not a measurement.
{"formula": "Zn2V2O7", "space_group": "C2/c", "property": "effective masses", "method": {"name": "r²SCAN without spin–orbit coupling or phonons, as the bare bands' conductivity masses, averaged over each edge's carriers at 300 K", "program": "The DFT code and BoltzTraP2 26.3.1", "known_error": "In our tests against HSE06 with spin–orbit coupling, r²SCAN's mean masses were 8% off for the electrons of 12 semiconductors and 13% off for the holes of nine, which were mostly too light."}, "notes": ["A carrier's mass is the harmonic mean over directions.", "The distance to the next band is the least at one k-point, among the states within 0.1 eV of the edge.", "Coordinates of k are in the reciprocal axes of the conventional cell.", "The remaining notes are on the crystal's structure and ground state.", "In our tests on thirteen oxides of pentavalent V, the gap in r²SCAN was from 13% narrower than the measured one to 30% wider, and more often wider."], "values": {"electron_mass_mₑ": 3.0, "electron_masses_by_direction_mₑ": {"at 16° from the normal to the bc plane": 1.9, "at 16° from c": 2.3, "along b": 18}, "electron_density_of_states_mass_mₑ": 7.1, "effective_density_of_conduction_states_at_300_K_per_cm3": 4.7e+20, "conduction_bottom_at": "zone-boundary point k = (0.5, 0.5, 0)", "distance_to_the_next_conduction_band_eV": 0.12, "hole_mass_mₑ": 2.2, "hole_masses_by_direction_mₑ": {"at 10° from c": 1.0, "at 10° from the normal to the bc plane": 3.9, "along b": 8.3}, "hole_density_of_states_mass_mₑ": 3.5, "effective_density_of_valence_states_at_300_K_per_cm3": 1.7e+20, "valence_top_at": "Γ", "distance_to_the_next_valence_band_eV": 0.22}, "structure": {"cell": {"a": 7.466, "b": 8.264, "c": 10.099, "beta": 111.62}, "sites": [["Zn", "8f", 0.1774, 0.0744, 0.4792], ["V", "8f", 0.2439, 0.2546, 0.7937], ["O", "4e", 0, 0.6887, 0.25], ["O", "8f", 0.1108, 0.0962, 0.1048], ["O", "8f", 0.2151, 0.2704, 0.3617], ["O", "8f", 0.2162, 0.4167, 0.1143]], "relaxed_in": "r²SCAN", "starting_structure": "a calculated one from the Materials Project"}, "ground_state": {"method": "r²SCAN", "program": "dft", "energy_above_hull_meV_per_atom": 0, "magnetic_order": "none"}, "run_times": {"this_property": ["r²SCAN single point with band energies, 5 runs (22 atoms, 30 k-points): from 10 s (bands at 56 k-points) to 41 s (bands at 320 k-points) on 16 vCPUs, summing to 2.5 min.", "BoltzTraP2, band interpolation and Boltzmann transport (22 atoms, 8 bands, 578 irreducible k-points): 8 s on 4 vCPUs (AMD EPYC).", "Together these used 40 vCPU-minutes."]}}